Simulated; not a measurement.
{"material": "Zn₀.₂₅Cd₀.₇₅Se/GaP₀.₂₅Sb₀.₇₅ on InP(110)", "family": "junctions between semiconductors of different families", "design": {"substrate": "InP", "face": "110", "first": "Zn0.25Cd0.75Se", "second": "GaP0.25Sb0.75"}, "junction": "Zn₀.₂₅Cd₀.₇₅Se/GaP₀.₂₅Sb₀.₇₅ on InP(110)", "substrate": "InP", "face": "110", "method": "VASP. Each layer is strained to the substrate's lattice and relaxed in r²SCAN+rVV10. Its band edges are HSE06's, plus the shift that spin–orbit coupling gives the valence edge in r²SCAN. A superlattice of the two, relaxed in r²SCAN, lines them up. An alloy's conduction edge is the centre of its lowest unfolded valley. Its valence edge comes from the centre of its cell's three top levels, split again by the standard three-band formula, with its parents' calculated splitting under this strain and the cell's own strength of spin–orbit coupling.", "check_against_measurements": {"summary": "Against 14 measured junctions between families, the barrier for holes missed by 0.38 eV on average and by up to 0.75. Ten have germanium or its tin alloy as one side, six of them from one laboratory, and all ten steps came out too large in size. Only two join a III–V to a II–VI, and both came out about 0.2 eV too small. The other two, with silicon and copper chloride, came out 0.6 eV too small, and silicon-rich layers were left out of these rules after that was seen. Ten were measured on (001), where the offset depends on the interface's make-up, and all were calculated on (110). Barriers for electrons missed by 0.34 on average, their changes were no better than predicting none, and the gaps weren't scored.", "properties": {"barrier for holes": {"bar": "missed, with values 0.38 eV off on average against a bar of 0.34, though its error in a change is 0.17 where predicting no change has 0.49", "least_change_taken_as_resolved": "0.65 eV"}}, "failed": {"barrier for electrons": "an error in a change of 0.34 eV, against a bar of 0.17 and 0.33 for predicting no change"}}, "limits": "The atoms are at rest and the interfaces abrupt. Each layer is taken as coherent and uniform, whether or not it could be grown so. This method's gaps are mostly too small, by up to about 0.3 eV in cubic III–V compounds, 0.5 in cubic II–VI ones and 0.9 in ZnO, so it can close a narrow gap that is really open. Real interfaces between families mix and dope each other, which is left out. Against the centre of the top levels in cells of 256 atoms, in r²SCAN without spin–orbit coupling, an alloy's valence edge was mostly within 0.04 eV, but up to 0.12 too low in alloys of very unlike anions, whose highest, partly localised level lay up to 0.18 above it. The small cell also mixes the valleys, so the conduction edge can lie 0.3 eV above the cell's lowest level, and is then uncertain by about 0.1.", "definition": "A barrier is the step in energy that a carrier meets in passing from the first layer into the second, as the mean of the superlattice's two interfaces. For electrons it is the second layer's conduction edge less the first's, and for holes the first layer's valence edge less the second's.", "barriers_eV": {"HSE06": {"electrons": 0.679, "holes": -1.255}, "HSE06 with spin–orbit coupling": {"electrons": 0.679, "holes": -1.328}}, "alignment_as_calculated": "of type II, with electrons in the first layer and holes in the second, whose edges lie 0.18 eV apart (within the method's error of touching)", "first_layer": {"material": "Zn0.25Cd0.75Se", "cell": "one special quasirandom structure of 32 atoms", "unstrained_a_by_Vegards_law_A": 5.998, "mean_strain_in_plane_percent": -1.88, "strain_along_growth_axis_percent": 1.91, "mean_tensile_stress_in_plane_GPa": -1.5, "mean_bond_lengths_A": {"Cd–Se": 2.628, "Zn–Se": 2.457}, "band_gap_eV": {"HSE06": 1.607, "HSE06 with spin–orbit coupling": 1.509}, "HSE06_valleys_above_conduction_edge_eV": {"Γ": [0.0], "L": [1.85, 1.85, 1.58, 1.59], "X": [2.22, 2.22, 1.98], "Δ": [2.33, 2.33, 2.12]}, "splitting_of_top_two_valence_bands_from_its_parents_under_this_strain_eV": 0.101, "small_cells_own_highest_level_above_the_valence_edge_eV": 0.001, "structure_before_relaxing": {"cell_A": [[8.323, 0.0, 0.0], [0.0, 11.77, 0.0], [0.0, 0.0, 8.58]], "symbols": ["Zn", "Se", "Zn", "Se", "Cd", "Se", "Cd", "Se", "Cd", "Se", "Zn", "Se", "Cd", "Se", "Cd", "Se", "Cd", "Se", "Zn", "Se", "Cd", "Se", "Cd", "Se", "Cd", "Se", "Cd", "Se", "Cd", "Se", "Cd", "Se"], "positions_A": [[0.0, 0.0, 1.072], [0.0, 1.471, 3.217], [2.081, 2.942, 3.217], [2.081, 4.414, 1.072], [0.0, 0.0, 5.362], [0.0, 1.471, 7.507], [2.081, 2.942, 7.507], [2.081, 4.414, 5.362], [0.0, 5.885, 1.072], [0.0, 7.356, 3.217], [2.081, 8.828, 3.217], [2.081, 10.299, 1.072], [0.0, 5.885, 5.362], [0.0, 7.356, 7.507], [2.081, 8.828, 7.507], [2.081, 10.299, 5.362], [4.161, 0.0, 1.072], [4.161, 1.471, 3.217], [6.242, 2.942, 3.217], [6.242, 4.414, 1.072], [4.161, 0.0, 5.362], [4.161, 1.471, 7.507], [6.242, 2.942, 7.507], [6.242, 4.414, 5.362], [4.161, 5.885, 1.072], [4.161, 7.356, 3.217], [6.242, 8.828, 3.217], [6.242, 10.299, 1.072], [4.161, 5.885, 5.362], [4.161, 7.356, 7.507], [6.242, 8.828, 7.507], [6.242, 10.299, 5.362]]}, "structure_after_relaxing": {"cell_A": [[8.323, 0.0, 0.0], [0.0, 11.77, 0.0], [0.0, 0.0, 8.645]], "symbols": ["Zn", "Se", "Zn", "Se", "Cd", "Se", "Cd", "Se", "Cd", "Se", "Zn", "Se", "Cd", "Se", "Cd", "Se", "Cd", "Se", "Zn", "Se", "Cd", "Se", "Cd", "Se", "Cd", "Se", "Cd", "Se", "Cd", "Se", "Cd", "Se"], "positions_A": [[0.028, 0.049, 1.148], [0.002, 1.539, 3.125], [2.055, 2.914, 3.211], [2.085, 4.287, 1.195], [0.034, 0.086, 5.341], [0.02, 1.315, 7.686], [2.055, 2.956, 7.575], [2.07, 4.245, 5.274], [0.016, 5.88, 1.145], [0.103, 7.437, 3.246], [2.055, 8.887, 3.222], [1.969, 10.307, 1.212], [0.014, 5.867, 5.342], [0.005, 7.267, 7.565], [2.065, 8.901, 7.597], [2.074, 10.204, 5.286], [4.128, 0.047, 1.15], [4.162, 1.642, 3.234], [6.27, 2.921, 3.213], [6.242, 4.312, 1.2], [4.125, 0.063, 5.325], [4.158, 1.417, 7.562], [6.282, 2.946, 7.578], [6.252, 4.271, 5.273], [4.149, 5.891, 1.138], [4.046, 7.47, 3.232], [6.25, 8.891, 3.228], [6.351, 10.413, 1.1], [4.146, 5.868, 5.331], [4.158, 7.297, 7.561], [6.259, 8.879, 7.607], [6.246, 10.314, 5.415]]}}, "second_layer": {"material": "GaP0.25Sb0.75", "cell": "one special quasirandom structure of 32 atoms", "unstrained_a_by_Vegards_law_A": 5.941, "mean_strain_in_plane_percent": -0.94, "strain_along_growth_axis_percent": 0.51, "mean_tensile_stress_in_plane_GPa": -1.2, "mean_bond_lengths_A": {"Ga–P": 2.409, "Ga–Sb": 2.616}, "band_gap_eV": {"HSE06": 1.032, "HSE06 with spin–orbit coupling": 0.861}, "HSE06_valleys_above_conduction_edge_eV": {"Γ": [0.0], "L": [0.18, 0.18, 0.05, 0.06], "Δ": [0.37, 0.35, 0.18], "X": [0.46, 0.41, 0.22]}, "splitting_of_top_two_valence_bands_from_its_parents_under_this_strain_eV": 0.074, "small_cells_own_highest_level_above_the_valence_edge_eV": -0.001, "structure_before_relaxing": {"cell_A": [[8.323, 0.0, 0.0], [0.0, 11.77, 0.0], [0.0, 0.0, 8.45]], "symbols": ["Ga", "P", "Ga", "P", "Ga", "Sb", "Ga", "Sb", "Ga", "Sb", "Ga", "P", "Ga", "Sb", "Ga", "P", "Ga", "Sb", "Ga", "Sb", "Ga", "Sb", "Ga", "Sb", "Ga", "Sb", "Ga", "Sb", "Ga", "Sb", "Ga", "Sb"], "positions_A": [[0.0, 0.0, 1.056], [0.0, 1.471, 3.169], [2.081, 2.942, 3.169], [2.081, 4.414, 1.056], [0.0, 0.0, 5.281], [0.0, 1.471, 7.394], [2.081, 2.942, 7.394], [2.081, 4.414, 5.281], [0.0, 5.885, 1.056], [0.0, 7.356, 3.169], [2.081, 8.828, 3.169], [2.081, 10.299, 1.056], [0.0, 5.885, 5.281], [0.0, 7.356, 7.394], [2.081, 8.828, 7.394], [2.081, 10.299, 5.281], [4.161, 0.0, 1.056], [4.161, 1.471, 3.169], [6.242, 2.942, 3.169], [6.242, 4.414, 1.056], [4.161, 0.0, 5.281], [4.161, 1.471, 7.394], [6.242, 2.942, 7.394], [6.242, 4.414, 5.281], [4.161, 5.885, 1.056], [4.161, 7.356, 3.169], [6.242, 8.828, 3.169], [6.242, 10.299, 1.056], [4.161, 5.885, 5.281], [4.161, 7.356, 7.394], [6.242, 8.828, 7.394], [6.242, 10.299, 5.281]]}, "structure_after_relaxing": {"cell_A": [[8.323, 0.0, 0.0], [0.0, 11.77, 0.0], [0.0, 0.0, 8.445]], "symbols": ["Ga", "P", "Ga", "P", "Ga", "Sb", "Ga", "Sb", "Ga", "Sb", "Ga", "P", "Ga", "Sb", "Ga", "P", "Ga", "Sb", "Ga", "Sb", "Ga", "Sb", "Ga", "Sb", "Ga", "Sb", "Ga", "Sb", "Ga", "Sb", "Ga", "Sb"], "positions_A": [[0.148, 0.014, 1.188], [0.101, 1.426, 3.135], [1.966, 2.938, 3.035], [2.05, 4.369, 1.091], [0.167, 0.041, 5.132], [0.073, 1.423, 7.404], [2.07, 3.066, 7.546], [2.059, 4.359, 5.264], [0.162, 5.804, 1.06], [0.072, 7.388, 3.14], [2.073, 9.066, 3.165], [2.048, 10.337, 1.082], [0.029, 5.932, 5.281], [0.069, 7.389, 7.42], [2.049, 9.092, 7.387], [2.05, 10.342, 5.247], [4.005, -0.11, 1.064], [4.119, 1.438, 3.141], [6.417, 2.752, 3.152], [6.263, 4.368, 1.078], [3.986, -0.07, 5.267], [4.082, 1.429, 7.413], [6.245, 2.873, 7.388], [6.27, 4.366, 5.244], [3.989, 5.768, 1.085], [4.077, 7.387, 3.141], [6.236, 8.794, 3.139], [6.263, 10.344, 1.079], [4.136, 5.895, 5.26], [4.084, 7.388, 7.42], [6.256, 8.837, 7.413], [6.258, 10.334, 5.25]]}}, "superlattice_before_relaxing": {"cell_A": [[8.323, 0.0, 0.0], [0.0, 11.77, 0.0], [0.0, 0.0, 34.179]], "symbols": ["Zn", "Se", "Zn", "Se", "Cd", "Se", "Cd", "Se", "Cd", "Se", "Zn", "Se", "Cd", "Se", "Cd", "Se", "Cd", "Se", "Zn", "Se", "Cd", "Se", "Cd", "Se", "Cd", "Se", "Cd", "Se", "Cd", "Se", "Cd", "Se", "Zn", "Se", "Zn", "Se", "Cd", "Se", "Cd", "Se", "Cd", "Se", "Zn", "Se", "Cd", "Se", "Cd", "Se", "Cd", "Se", "Zn", "Se", "Cd", "Se", "Cd", "Se", "Cd", "Se", "Cd", "Se", "Cd", "Se", "Cd", "Se", "Ga", "P", "Ga", "P", "Ga", "Sb", "Ga", "Sb", "Ga", "Sb", "Ga", "P", "Ga", "Sb", "Ga", "P", "Ga", "Sb", "Ga", "Sb", "Ga", "Sb", "Ga", "Sb", "Ga", "Sb", "Ga", "Sb", "Ga", "Sb", "Ga", "Sb", "Ga", "P", "Ga", "P", "Ga", "Sb", "Ga", "Sb", "Ga", "Sb", "Ga", "P", "Ga", "Sb", "Ga", "P", "Ga", "Sb", "Ga", "Sb", "Ga", "Sb", "Ga", "Sb", "Ga", "Sb", "Ga", "Sb", "Ga", "Sb", "Ga", "Sb"], "positions_A": [[0.028, 0.049, 1.148], [0.002, 1.539, 3.125], [2.055, 2.914, 3.211], [2.085, 4.287, 1.195], [0.034, 0.086, 5.341], [0.02, 1.315, 7.686], [2.055, 2.956, 7.575], [2.07, 4.245, 5.274], [0.016, 5.88, 1.145], [0.103, 7.437, 3.246], [2.055, 8.887, 3.222], [1.969, 10.307, 1.212], [0.014, 5.867, 5.342], [0.005, 7.267, 7.565], [2.065, 8.901, 7.597], [2.074, 10.204, 5.286], [4.128, 0.047, 1.15], [4.162, 1.642, 3.234], [6.27, 2.921, 3.213], [6.242, 4.312, 1.2], [4.125, 0.063, 5.325], [4.158, 1.417, 7.562], [6.282, 2.946, 7.578], [6.252, 4.271, 5.273], [4.149, 5.891, 1.138], [4.046, 7.47, 3.232], [6.25, 8.891, 3.228], [6.351, 10.413, 1.1], [4.146, 5.868, 5.331], [4.158, 7.297, 7.561], [6.259, 8.879, 7.607], [6.246, 10.314, 5.415], [0.028, 0.049, 9.793], [0.002, 1.539, 11.77], [2.055, 2.914, 11.855], [2.085, 4.287, 9.84], [0.034, 0.086, 13.986], [0.02, 1.315, 16.331], [2.055, 2.956, 16.22], [2.07, 4.245, 13.919], [0.016, 5.88, 9.79], [0.103, 7.437, 11.891], [2.055, 8.887, 11.867], [1.969, 10.307, 9.857], [0.014, 5.867, 13.987], [0.005, 7.267, 16.21], [2.065, 8.901, 16.242], [2.074, 10.204, 13.931], [4.128, 0.047, 9.795], [4.162, 1.642, 11.879], [6.27, 2.921, 11.857], [6.242, 4.312, 9.845], [4.125, 0.063, 13.97], [4.158, 1.417, 16.207], [6.282, 2.946, 16.222], [6.252, 4.271, 13.917], [4.149, 5.891, 9.783], [4.046, 7.47, 11.876], [6.25, 8.891, 11.873], [6.351, 10.413, 9.745], [4.146, 5.868, 13.976], [4.158, 7.297, 16.206], [6.259, 8.879, 16.252], [6.246, 10.314, 14.06], [0.148, 0.014, 18.478], [0.101, 1.426, 20.424], [1.966, 2.938, 20.324], [2.05, 4.369, 18.381], [0.167, 0.041, 22.422], [0.073, 1.423, 24.694], [2.07, 3.066, 24.836], [2.059, 4.359, 22.554], [0.162, 5.804, 18.349], [0.072, 7.388, 20.43], [2.073, 9.066, 20.455], [2.048, 10.337, 18.371], [0.029, 5.932, 22.57], [0.069, 7.389, 24.71], [2.049, 9.092, 24.676], [2.05, 10.342, 22.536], [4.005, 11.66, 18.353], [4.119, 1.438, 20.431], [6.417, 2.752, 20.442], [6.263, 4.368, 18.368], [3.986, 11.7, 22.557], [4.082, 1.429, 24.703], [6.245, 2.873, 24.677], [6.27, 4.366, 22.534], [3.989, 5.768, 18.375], [4.077, 7.387, 20.431], [6.236, 8.794, 20.429], [6.263, 10.344, 18.369], [4.136, 5.895, 22.549], [4.084, 7.388, 24.709], [6.256, 8.837, 24.702], [6.258, 10.334, 22.54], [0.148, 0.014, 26.922], [0.101, 1.426, 28.869], [1.966, 2.938, 28.769], [2.05, 4.369, 26.825], [0.167, 0.041, 30.866], [0.073, 1.423, 33.138], [2.07, 3.066, 33.28], [2.059, 4.359, 30.999], [0.162, 5.804, 26.794], [0.072, 7.388, 28.875], [2.073, 9.066, 28.899], [2.048, 10.337, 26.816], [0.029, 5.932, 31.015], [0.069, 7.389, 33.154], [2.049, 9.092, 33.121], [2.05, 10.342, 30.981], [4.005, 11.66, 26.798], [4.119, 1.438, 28.876], [6.417, 2.752, 28.887], [6.263, 4.368, 26.812], [3.986, 11.7, 31.001], [4.082, 1.429, 33.147], [6.245, 2.873, 33.122], [6.27, 4.366, 30.978], [3.989, 5.768, 26.82], [4.077, 7.387, 28.875], [6.236, 8.794, 28.874], [6.263, 10.344, 26.814], [4.136, 5.895, 30.994], [4.084, 7.388, 33.154], [6.256, 8.837, 33.147], [6.258, 10.334, 30.984]]}, "superlattice_after_relaxing": {"cell_A": [[8.323, 0.0, 0.0], [0.0, 11.77, 0.0], [0.0, 0.0, 34.179]], "symbols": ["Zn", "Se", "Zn", "Se", "Cd", "Se", "Cd", "Se", "Cd", "Se", "Zn", "Se", "Cd", "Se", "Cd", "Se", "Cd", "Se", "Zn", "Se", "Cd", "Se", "Cd", "Se", "Cd", "Se", "Cd", "Se", "Cd", "Se", "Cd", "Se", "Zn", "Se", "Zn", "Se", "Cd", "Se", "Cd", "Se", "Cd", "Se", "Zn", "Se", "Cd", "Se", "Cd", "Se", "Cd", "Se", "Zn", "Se", "Cd", "Se", "Cd", "Se", "Cd", "Se", "Cd", "Se", "Cd", "Se", "Cd", "Se", "Ga", "P", "Ga", "P", "Ga", "Sb", "Ga", "Sb", "Ga", "Sb", "Ga", "P", "Ga", "Sb", "Ga", "P", "Ga", "Sb", "Ga", "Sb", "Ga", "Sb", "Ga", "Sb", "Ga", "Sb", "Ga", "Sb", "Ga", "Sb", "Ga", "Sb", "Ga", "P", "Ga", "P", "Ga", "Sb", "Ga", "Sb", "Ga", "Sb", "Ga", "P", "Ga", "Sb", "Ga", "P", "Ga", "Sb", "Ga", "Sb", "Ga", "Sb", "Ga", "Sb", "Ga", "Sb", "Ga", "Sb", "Ga", "Sb", "Ga", "Sb"], "positions_A": [[0.042, -0.078, 1.112], [0.001, 1.377, 3.134], [2.057, 2.741, 3.21], [2.095, 4.173, 1.19], [0.03, -0.074, 5.355], [0.026, 1.139, 7.704], [2.053, 2.792, 7.585], [2.064, 4.074, 5.278], [0.025, 5.803, 1.097], [0.107, 7.254, 3.288], [2.053, 8.699, 3.157], [1.974, 10.148, 1.104], [0.018, 5.702, 5.394], [0.009, 7.108, 7.603], [2.062, 8.754, 7.57], [2.064, 10.037, 5.234], [4.112, -0.062, 1.164], [4.163, 1.483, 3.289], [6.267, 2.759, 3.195], [6.233, 4.191, 1.165], [4.119, -0.117, 5.367], [4.153, 1.246, 7.593], [6.284, 2.764, 7.552], [6.255, 4.111, 5.256], [4.14, 5.853, 1.065], [4.039, 7.285, 3.277], [6.248, 8.686, 3.207], [6.345, 10.275, 1.097], [4.138, 5.691, 5.377], [4.149, 7.137, 7.59], [6.256, 8.713, 7.583], [6.247, 10.143, 5.383], [0.028, -0.13, 9.818], [-0.005, 1.349, 11.802], [2.057, 2.714, 11.87], [2.083, 4.109, 9.864], [0.045, -0.112, 14.028], [0.087, 1.296, 16.309], [2.068, 3.058, 16.389], [2.077, 4.049, 13.925], [0.017, 5.713, 9.83], [0.096, 7.274, 11.929], [2.051, 8.722, 11.902], [1.966, 10.124, 9.869], [0.035, 5.672, 14.008], [0.105, 7.134, 16.226], [2.066, 8.944, 16.482], [2.072, 9.997, 14.001], [4.122, -0.13, 9.823], [4.168, 1.45, 11.918], [6.268, 2.75, 11.824], [6.239, 4.14, 9.817], [4.106, -0.128, 14.02], [4.059, 1.303, 16.246], [6.24, 2.815, 16.164], [6.237, 4.126, 13.854], [4.143, 5.727, 9.816], [4.048, 7.313, 11.908], [6.251, 8.747, 11.866], [6.348, 10.243, 9.727], [4.115, 5.702, 13.999], [4.053, 7.115, 16.274], [6.244, 8.631, 16.263], [6.239, 10.13, 14.077], [0.121, 0.131, 18.501], [0.093, 1.595, 20.41], [1.961, 3.106, 20.346], [2.038, 4.525, 18.429], [0.163, 0.208, 22.409], [0.074, 1.593, 24.679], [2.072, 3.232, 24.841], [2.061, 4.529, 22.564], [0.128, 5.909, 18.35], [0.069, 7.586, 20.372], [2.079, 9.255, 20.525], [2.054, 10.514, 18.49], [0.032, 6.107, 22.509], [0.07, 7.554, 24.667], [2.054, 9.255, 24.685], [2.053, 10.518, 22.574], [4.036, 11.79, 18.337], [4.127, 1.617, 20.385], [6.421, 2.928, 20.459], [6.264, 4.467, 18.349], [3.989, 11.874, 22.516], [4.088, 1.601, 24.668], [6.249, 3.047, 24.697], [6.277, 4.536, 22.546], [4.011, 5.844, 18.402], [4.084, 7.574, 20.38], [6.234, 8.999, 20.438], [6.269, 10.447, 18.31], [4.142, 6.061, 22.497], [4.089, 7.551, 24.67], [6.258, 9.004, 24.715], [6.257, 10.507, 22.558], [0.148, 0.178, 26.904], [0.11, 1.611, 28.84], [1.967, 3.134, 28.777], [2.053, 4.543, 26.817], [0.162, 0.235, 30.82], [0.036, 1.431, 33.168], [2.063, 3.014, 33.186], [2.046, 4.53, 31.037], [0.163, 5.97, 26.753], [0.083, 7.543, 28.84], [2.081, 9.227, 28.872], [2.055, 10.505, 26.804], [0.01, 6.11, 30.994], [0.014, 7.529, 33.145], [2.046, 9.108, 32.915], [2.049, 10.524, 30.923], [4.009, 11.834, 26.767], [4.112, 1.619, 28.84], [6.416, 2.915, 28.916], [6.265, 4.537, 26.836], [4.0, 11.87, 30.95], [4.143, 1.515, 33.128], [6.277, 2.98, 33.168], [6.285, 4.513, 31.034], [3.992, 5.936, 26.781], [4.071, 7.523, 28.857], [6.233, 8.925, 28.884], [6.261, 10.503, 26.834], [4.157, 6.04, 30.99], [4.154, 7.581, 33.105], [6.279, 9.072, 33.119], [6.272, 10.53, 30.947]]}, "run_times": ["r²SCAN+rVV10 relaxation of a strained layer in VASP, 2 runs (32 atoms): 2,003 to 2,041 s each on 16 vCPUs (AMD EPYC).", "r²SCAN and HSE06 levels of a strained layer in VASP, 2 runs (32 atoms): 2,413 to 2,558 s each on 16 vCPUs (AMD EPYC, Intel Xeon).", "r²SCAN levels of a strained layer, without and with spin–orbit coupling, in VASP, 2 runs (32 atoms): 777 to 1,016 s each on 16 vCPUs (AMD EPYC, Intel Xeon).", "r²SCAN relaxation of the superlattice in VASP (128 atoms): 5,134 s on 60 vCPUs (AMD EPYC)."]}